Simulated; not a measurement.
{"formula": "Cs4ZnH6", "space_group": "Cm", "property": "refractive index and optical absorption", "method": {"name": "r²SCAN+rVV10 by independent particles, moved to HSE06's gap, without excitons, local fields, phonons or spin–orbit coupling", "program": "dft", "known_error": "In our tests on 54 crystals with direct gaps over 1.2 eV, it missed the refractive index measured below the gap by 3% on average, while Abbe numbers were about a quarter too high, and absorption near the edge was often only half the measured."}, "notes": ["The onsets share the error of HSE06's gap. In our tests on 150 semiconductors to which it gave 1 to 4 eV, HSE06 missed the measured gap by 0.3 eV on average, and was up to about 1 eV too narrow in ionic ones.", "Coordinates of k are in the reciprocal axes of the conventional cell.", "The remaining notes are on the crystal's structure and ground state.", "The gap in r²SCAN+rVV10 is typically 20 to 30% too narrow, by our tests."], "structure": {"cell": {"a": 12.31, "b": 6.064, "c": 8.736, "beta": 120.96}, "sites": [["Cs", "2a", 0, 0, 0], ["Cs", "2a", 0.2243, 0, 0.7752], ["Cs", "2a", 0.422, 0, 0.4827], ["Cs", "2a", 0.6805, 0, 0.3572], ["Zn", "2a", 0.6904, 0, 0.9768], ["H", "2a", 0.1596, 0, 0.4003], ["H", "2a", 0.54, 0, 0.9263], ["H", "2a", 0.6992, 0, 0.7934], ["H", "2a", 0.9418, 0, 0.6197], ["H", "4b", 0.26, 0.2772, 0.0962]], "relaxed_in": "r²SCAN+rVV10", "starting_structure": "a calculated one from the Alexandria database"}, "values": {"refractive_index_at_long_wavelengths": 1.73, "electronic_permittivity": 3.0, "refractive_index_at_589_nm": 1.78, "refractive_index_at_589_nm_by_polarisation": {"at 4° from c": 1.77, "along b": 1.78, "nearly perpendicular to the bc plane": 1.81}, "birefringence_at_long_wavelengths": 0.025, "birefringence_at_589_nm": 0.035, "abbe_number": 18, "onset_of_direct_absorption_at_1_per_μm_eV": 3.91, "onset_above_band_gap_eV": 0.08, "onset_of_direct_absorption_at_10_per_μm_eV": 4.27, "direct_absorption_at_589_nm_per_μm": 0, "efficiency_of_an_ideal_solar_cell_0.5_μm_thick_by_direct_absorption_percent": 0.1}, "ground_state": {"method": "r²SCAN+rVV10", "program": "dft", "energy_above_hull_meV_per_atom": 57, "magnetic_order": "none"}, "notes_on_the_results": {"notes": ["Every transition is moved up by 0.65 eV, which makes the least direct gap 3.91 eV, as in HSE06. The band gap in HSE06 is 3.83 eV, and without phonons nothing is absorbed between the two.", "The transition across r²SCAN+rVV10's least direct gap, at a point near k = (0.59, 0.44, −0.32), is weak: its Kane energy 2|p|²/m is 0.26 eV, as a mean over polarisations. The first transition at that point whose mean Kane energy is 1 eV or more lies 2.25 eV higher.", "Up to 11 eV, the mean ε₂, smoothed by 0.1 eV, has a peak of 3.2 at 6.3 eV."]}, "run_times": {"this_property": ["HSE06 single point with band energies (11 atoms, 3×3×3 k-mesh, bands at 9 k-points): 24 s on 16 vCPUs (Intel Xeon).", "r²SCAN+rVV10 single point with independent-particle optics (11 atoms, 60 k-points, 79 bands, k·p interpolation between the k-points): 59 s on 4 vCPUs (Intel Xeon).", "r²SCAN+rVV10 single point with independent-particle optics (11 atoms, 60 k-points, 1 k-point for the optics, 23 empty bands): 63 s on 4 vCPUs (Intel Xeon).", "Together these used 15 vCPU-minutes."]}}